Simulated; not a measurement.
{"material": "In₀.₈₁₂₅Ga₀.₁₈₇₅Sb/CdTe on InSb(110)", "family": "junctions between semiconductors of different families", "design": {"substrate": "InSb", "face": "110", "first": "In0.8125Ga0.1875Sb", "second": "CdTe"}, "junction": "In₀.₈₁₂₅Ga₀.₁₈₇₅Sb/CdTe on InSb(110)", "substrate": "InSb", "face": "110", "method": "VASP. Each layer is strained to the substrate's lattice and relaxed in r²SCAN+rVV10. Its band edges are HSE06's, plus the shift that spin–orbit coupling gives the valence edge in r²SCAN. A superlattice of the two, relaxed in r²SCAN, lines them up. An alloy's conduction edge is the centre of its lowest unfolded valley. Its valence edge comes from the centre of its cell's three top levels, split again by the standard three-band formula, with its parents' calculated splitting under this strain and the cell's own strength of spin–orbit coupling.", "check_against_measurements": {"summary": "Against 14 measured junctions between families, the barrier for holes missed by 0.38 eV on average and by up to 0.75. Ten have germanium or its tin alloy as one side, six of them from one laboratory, and all ten steps came out too large in size. Only two join a III–V to a II–VI, and both came out about 0.2 eV too small. The other two, with silicon and copper chloride, came out 0.6 eV too small, and silicon-rich layers were left out of these rules after that was seen. Ten were measured on (001), where the offset depends on the interface's make-up, and all were calculated on (110). Barriers for electrons missed by 0.34 on average, their changes were no better than predicting none, and the gaps weren't scored.", "properties": {"barrier for holes": {"bar": "missed, with values 0.38 eV off on average against a bar of 0.34, though its error in a change is 0.17 where predicting no change has 0.49", "least_change_taken_as_resolved": "0.65 eV"}}, "failed": {"barrier for electrons": "an error in a change of 0.34 eV, against a bar of 0.17 and 0.33 for predicting no change"}}, "limits": "The atoms are at rest and the interfaces abrupt. Each layer is taken as coherent and uniform, whether or not it could be grown so. This method's gaps are mostly too small, by up to about 0.3 eV in cubic III–V compounds, 0.5 in cubic II–VI ones and 0.9 in ZnO, so it can close a narrow gap that is really open. Real interfaces between families mix and dope each other, which is left out. Against the centre of the top levels in cells of 256 atoms, in r²SCAN without spin–orbit coupling, an alloy's valence edge was mostly within 0.04 eV, but up to 0.12 too low in alloys of very unlike anions, whose highest, partly localised level lay up to 0.18 above it. The small cell also mixes the valleys, so the conduction edge can lie 0.3 eV above the cell's lowest level, and is then uncertain by about 0.1. A layer has next to no gap, so its conduction edge is in doubt.", "definition": "A barrier is the step in energy that a carrier meets in passing from the first layer into the second, as the mean of the superlattice's two interfaces. For electrons it is the second layer's conduction edge less the first's, and for holes the first layer's valence edge less the second's.", "barriers_eV": {"HSE06": {"electrons": 0.592, "holes": 0.82}, "HSE06 with spin–orbit coupling": {"electrons": 0.592, "holes": 0.747}}, "alignment_as_calculated": "of no ordinary type, since a layer has next to no gap", "first_layer": {"material": "In0.8125Ga0.1875Sb", "cell": "one special quasirandom structure of 32 atoms", "unstrained_a_by_Vegards_law_A": 6.449, "mean_strain_in_plane_percent": 1.21, "strain_along_growth_axis_percent": -0.79, "mean_tensile_stress_in_plane_GPa": 1.1, "mean_bond_lengths_A": {"Ga–Sb": 2.695, "In–Sb": 2.835}, "band_gap_eV": {"HSE06": 0.119, "HSE06 with spin–orbit coupling": -0.073}, "HSE06_valleys_above_conduction_edge_eV": {"Γ": [0.0], "L": [0.67, 0.67, 0.84, 0.84], "Δ": [1.44, 1.45, 1.44], "X": [1.53, 1.53, 1.46]}, "splitting_of_top_two_valence_bands_from_its_parents_under_this_strain_eV": 0.097, "small_cells_own_highest_level_above_the_valence_edge_eV": -0.0, "structure_before_relaxing": {"cell_A": [[9.231, 0.0, 0.0], [0.0, 13.054, 0.0], [0.0, 0.0, 9.055]], "symbols": ["In", "Sb", "In", "Sb", "In", "Sb", "In", "Sb", "In", "Sb", "In", "Sb", "In", "Sb", "In", "Sb", "In", "Sb", "In", "Sb", "Ga", "Sb", "Ga", "Sb", "In", "Sb", "In", "Sb", "Ga", "Sb", "In", "Sb"], "positions_A": [[0.0, 0.0, 1.132], [0.0, 1.632, 3.396], [2.308, 3.264, 3.396], [2.308, 4.895, 1.132], [0.0, 0.0, 5.659], [0.0, 1.632, 7.923], [2.308, 3.264, 7.923], [2.308, 4.895, 5.659], [0.0, 6.527, 1.132], [0.0, 8.159, 3.396], [2.308, 9.79, 3.396], [2.308, 11.422, 1.132], [0.0, 6.527, 5.659], [0.0, 8.159, 7.923], [2.308, 9.79, 7.923], [2.308, 11.422, 5.659], [4.615, 0.0, 1.132], [4.615, 1.632, 3.396], [6.923, 3.264, 3.396], [6.923, 4.895, 1.132], [4.615, 0.0, 5.659], [4.615, 1.632, 7.923], [6.923, 3.264, 7.923], [6.923, 4.895, 5.659], [4.615, 6.527, 1.132], [4.615, 8.159, 3.396], [6.923, 9.79, 3.396], [6.923, 11.422, 1.132], [4.615, 6.527, 5.659], [4.615, 8.159, 7.923], [6.923, 9.79, 7.923], [6.923, 11.422, 5.659]]}, "structure_after_relaxing": {"cell_A": [[9.231, 0.0, 0.0], [0.0, 13.054, 0.0], [0.0, 0.0, 9.048]], "symbols": ["In", "Sb", "In", "Sb", "In", "Sb", "In", "Sb", "In", "Sb", "In", "Sb", "In", "Sb", "In", "Sb", "In", "Sb", "In", "Sb", "Ga", "Sb", "Ga", "Sb", "In", "Sb", "In", "Sb", "Ga", "Sb", "In", "Sb"], "positions_A": [[-0.017, 0.019, 1.105], [0.003, 1.668, 3.401], [2.347, 3.253, 3.432], [2.314, 4.878, 1.132], [-0.015, 0.017, 5.673], [-0.1, 1.753, 7.898], [2.337, 3.25, 7.88], [2.402, 4.988, 5.658], [-0.023, 6.491, 1.113], [-0.007, 8.169, 3.404], [2.348, 9.781, 3.434], [2.318, 11.432, 1.122], [-0.018, 6.492, 5.67], [0.001, 8.196, 7.904], [2.346, 9.785, 7.881], [2.406, 11.544, 5.67], [4.632, 0.01, 1.112], [4.618, 1.558, 3.485], [6.889, 3.252, 3.424], [6.907, 4.794, 1.037], [4.634, 0.024, 5.676], [4.704, 1.642, 7.829], [6.882, 3.26, 7.876], [6.829, 4.905, 5.74], [4.632, 6.484, 1.118], [4.631, 8.057, 3.488], [6.889, 9.774, 3.433], [6.914, 11.405, 1.132], [4.632, 6.493, 5.675], [4.617, 8.084, 7.827], [6.887, 9.78, 7.879], [6.828, 11.518, 5.655]]}}, "second_layer": {"material": "CdTe", "cell": "four atoms", "unstrained_a_by_Vegards_law_A": 6.528, "mean_strain_in_plane_percent": -0.02, "strain_along_growth_axis_percent": 0.01, "mean_tensile_stress_in_plane_GPa": -0.0, "mean_bond_lengths_A": {"Cd–Te": 2.827}, "band_gap_eV": {"HSE06": 1.532, "HSE06 with spin–orbit coupling": 1.267}, "HSE06_valleys_above_conduction_edge_eV": {"Γ": [-0.0], "L": [1.07, 1.07, 1.07, 1.07], "X": [1.78, 1.78, 1.78], "Δ": [1.79, 1.79, 1.79]}, "r2SCAN_splitting_of_top_two_valence_bands_eV": 0.001, "structure_before_relaxing": {"cell_A": [[4.615, 0.0, 0.0], [0.0, 6.527, 0.0], [0.0, 0.0, 4.616]], "symbols": ["Cd", "Te", "Cd", "Te"], "positions_A": [[0.0, 0.0, 1.154], [0.0, 1.632, 3.462], [2.308, 3.264, 3.462], [2.308, 4.895, 1.154]]}, "structure_after_relaxing": {"cell_A": [[4.615, 0.0, 0.0], [0.0, 6.527, 0.0], [0.0, 0.0, 4.616]], "symbols": ["Cd", "Te", "Cd", "Te"], "positions_A": [[0.0, 0.0, 1.154], [0.0, 1.632, 3.462], [2.308, 3.264, 3.462], [2.308, 4.895, 1.154]]}}, "superlattice_before_relaxing": {"cell_A": [[9.231, 0.0, 0.0], [0.0, 13.054, 0.0], [0.0, 0.0, 36.561]], "symbols": ["In", "Sb", "In", "Sb", "In", "Sb", "In", "Sb", "In", "Sb", "In", "Sb", "In", "Sb", "In", "Sb", "In", "Sb", "In", "Sb", "Ga", "Sb", "Ga", "Sb", "In", "Sb", "In", "Sb", "Ga", "Sb", "In", "Sb", "In", "Sb", "In", "Sb", "In", "Sb", "In", "Sb", "In", "Sb", "In", "Sb", "In", "Sb", "In", "Sb", "In", "Sb", "In", "Sb", "Ga", "Sb", "Ga", "Sb", "In", "Sb", "In", "Sb", "Ga", "Sb", "In", "Sb", "Cd", "Te", "Cd", "Te", "Cd", "Te", "Cd", "Te", "Cd", "Te", "Cd", "Te", "Cd", "Te", "Cd", "Te", "Cd", "Te", "Cd", "Te", "Cd", "Te", "Cd", "Te", "Cd", "Te", "Cd", "Te", "Cd", "Te", "Cd", "Te", "Cd", "Te", "Cd", "Te", "Cd", "Te", "Cd", "Te", "Cd", "Te", "Cd", "Te", "Cd", "Te", "Cd", "Te", "Cd", "Te", "Cd", "Te", "Cd", "Te", "Cd", "Te", "Cd", "Te", "Cd", "Te", "Cd", "Te", "Cd", "Te"], "positions_A": [[9.214, 0.019, 1.105], [0.003, 1.668, 3.401], [2.347, 3.253, 3.432], [2.314, 4.878, 1.132], [9.216, 0.017, 5.673], [9.131, 1.753, 7.898], [2.337, 3.25, 7.88], [2.402, 4.988, 5.658], [9.208, 6.491, 1.113], [9.223, 8.169, 3.404], [2.348, 9.781, 3.434], [2.318, 11.432, 1.122], [9.213, 6.492, 5.67], [0.001, 8.196, 7.904], [2.346, 9.785, 7.881], [2.406, 11.544, 5.67], [4.632, 0.01, 1.112], [4.618, 1.558, 3.485], [6.889, 3.252, 3.424], [6.907, 4.794, 1.037], [4.634, 0.024, 5.676], [4.704, 1.642, 7.829], [6.882, 3.26, 7.876], [6.829, 4.905, 5.74], [4.632, 6.484, 1.118], [4.631, 8.057, 3.488], [6.889, 9.774, 3.433], [6.914, 11.405, 1.132], [4.632, 6.493, 5.675], [4.617, 8.084, 7.827], [6.887, 9.78, 7.879], [6.828, 11.518, 5.655], [9.214, 0.019, 10.153], [0.003, 1.668, 12.449], [2.347, 3.253, 12.48], [2.314, 4.878, 10.18], [9.216, 0.017, 14.721], [9.131, 1.753, 16.946], [2.337, 3.25, 16.928], [2.402, 4.988, 14.706], [9.208, 6.491, 10.161], [9.223, 8.169, 12.452], [2.348, 9.781, 12.482], [2.318, 11.432, 10.17], [9.213, 6.492, 14.718], [0.001, 8.196, 16.952], [2.346, 9.785, 16.929], [2.406, 11.544, 14.718], [4.632, 0.01, 10.16], [4.618, 1.558, 12.532], [6.889, 3.252, 12.472], [6.907, 4.794, 10.085], [4.634, 0.024, 14.724], [4.704, 1.642, 16.877], [6.882, 3.26, 16.924], [6.829, 4.905, 14.788], [4.632, 6.484, 10.166], [4.631, 8.057, 12.536], [6.889, 9.774, 12.48], [6.914, 11.405, 10.18], [4.632, 6.493, 14.723], [4.617, 8.084, 16.875], [6.887, 9.78, 16.926], [6.828, 11.518, 14.703], [0.0, 0.0, 19.25], [0.0, 1.632, 21.558], [2.308, 3.264, 21.558], [2.308, 4.895, 19.25], [0.0, 0.0, 23.866], [0.0, 1.632, 26.174], [2.308, 3.264, 26.174], [2.308, 4.895, 23.866], [0.0, 0.0, 28.483], [0.0, 1.632, 30.791], [2.308, 3.264, 30.791], [2.308, 4.895, 28.483], [0.0, 0.0, 33.099], [0.0, 1.632, 35.407], [2.308, 3.264, 35.407], [2.308, 4.895, 33.099], [0.0, 6.527, 19.25], [0.0, 8.159, 21.558], [2.308, 9.79, 21.558], [2.308, 11.422, 19.25], [0.0, 6.527, 23.866], [0.0, 8.159, 26.174], [2.308, 9.79, 26.174], [2.308, 11.422, 23.866], [0.0, 6.527, 28.483], [0.0, 8.159, 30.791], [2.308, 9.79, 30.791], [2.308, 11.422, 28.483], [0.0, 6.527, 33.099], [0.0, 8.159, 35.407], [2.308, 9.79, 35.407], [2.308, 11.422, 33.099], [4.615, 0.0, 19.25], [4.615, 1.632, 21.558], [6.923, 3.264, 21.558], [6.923, 4.895, 19.25], [4.615, 0.0, 23.866], [4.615, 1.632, 26.174], [6.923, 3.264, 26.174], [6.923, 4.895, 23.866], [4.615, 0.0, 28.483], [4.615, 1.632, 30.791], [6.923, 3.264, 30.791], [6.923, 4.895, 28.483], [4.615, 0.0, 33.099], [4.615, 1.632, 35.407], [6.923, 3.264, 35.407], [6.923, 4.895, 33.099], [4.615, 6.527, 19.25], [4.615, 8.159, 21.558], [6.923, 9.79, 21.558], [6.923, 11.422, 19.25], [4.615, 6.527, 23.866], [4.615, 8.159, 26.174], [6.923, 9.79, 26.174], [6.923, 11.422, 23.866], [4.615, 6.527, 28.483], [4.615, 8.159, 30.791], [6.923, 9.79, 30.791], [6.923, 11.422, 28.483], [4.615, 6.527, 33.099], [4.615, 8.159, 35.407], [6.923, 9.79, 35.407], [6.923, 11.422, 33.099]]}, "superlattice_after_relaxing": {"cell_A": [[9.231, 0.0, 0.0], [0.0, 13.054, 0.0], [0.0, 0.0, 36.561]], "symbols": ["In", "Sb", "In", "Sb", "In", "Sb", "In", "Sb", "In", "Sb", "In", "Sb", "In", "Sb", "In", "Sb", "In", "Sb", "In", "Sb", "Ga", "Sb", "Ga", "Sb", "In", "Sb", "In", "Sb", "Ga", "Sb", "In", "Sb", "In", "Sb", "In", "Sb", "In", "Sb", "In", "Sb", "In", "Sb", "In", "Sb", "In", "Sb", "In", "Sb", "In", "Sb", "In", "Sb", "Ga", "Sb", "Ga", "Sb", "In", "Sb", "In", "Sb", "Ga", "Sb", "In", "Sb", "Cd", "Te", "Cd", "Te", "Cd", "Te", "Cd", "Te", "Cd", "Te", "Cd", "Te", "Cd", "Te", "Cd", "Te", "Cd", "Te", "Cd", "Te", "Cd", "Te", "Cd", "Te", "Cd", "Te", "Cd", "Te", "Cd", "Te", "Cd", "Te", "Cd", "Te", "Cd", "Te", "Cd", "Te", "Cd", "Te", "Cd", "Te", "Cd", "Te", "Cd", "Te", "Cd", "Te", "Cd", "Te", "Cd", "Te", "Cd", "Te", "Cd", "Te", "Cd", "Te", "Cd", "Te", "Cd", "Te", "Cd", "Te"], "positions_A": [[9.238, -0.014, 1.229], [0.006, 1.784, 3.402], [2.355, 3.37, 3.424], [2.315, 4.925, 1.084], [9.213, 0.125, 5.676], [9.126, 1.849, 7.912], [2.331, 3.347, 7.903], [2.4, 5.078, 5.674], [9.238, 6.535, 1.238], [9.231, 8.303, 3.439], [2.357, 9.899, 3.48], [2.316, 11.425, 1.109], [9.211, 6.586, 5.681], [0.0, 8.291, 7.916], [2.343, 9.883, 7.907], [2.406, 11.658, 5.708], [4.617, -0.023, 1.234], [4.619, 1.661, 3.504], [6.885, 3.364, 3.47], [6.924, 4.927, 1.127], [4.637, 0.132, 5.701], [4.703, 1.745, 7.853], [6.88, 3.359, 7.917], [6.828, 4.999, 5.788], [4.616, 6.524, 1.242], [4.625, 8.174, 3.54], [6.882, 9.893, 3.433], [6.924, 11.439, 1.086], [4.629, 6.586, 5.708], [4.614, 8.184, 7.851], [6.887, 9.877, 7.896], [6.827, 11.619, 5.673], [9.209, 0.113, 10.163], [0.001, 1.76, 12.46], [2.34, 3.353, 12.511], [2.31, 4.975, 10.204], [9.213, 0.128, 14.744], [9.121, 1.815, 16.989], [2.332, 3.271, 16.876], [2.394, 5.101, 14.734], [9.205, 6.59, 10.177], [9.22, 8.266, 12.468], [2.342, 9.88, 12.509], [2.313, 11.528, 10.196], [9.208, 6.617, 14.753], [-0.005, 8.261, 17.021], [2.343, 9.811, 16.876], [2.401, 11.65, 14.74], [4.629, 0.1, 10.171], [4.613, 1.657, 12.534], [6.889, 3.346, 12.497], [6.906, 4.895, 10.118], [4.627, 0.134, 14.727], [4.702, 1.69, 16.896], [6.875, 3.281, 16.839], [6.827, 5.02, 14.795], [4.628, 6.58, 10.183], [4.624, 8.157, 12.543], [6.887, 9.872, 12.51], [6.911, 11.497, 10.202], [4.625, 6.607, 14.734], [4.611, 8.128, 16.914], [6.879, 9.806, 16.878], [6.823, 11.627, 14.729], [-0.032, 0.039, 19.146], [-0.003, 1.525, 21.568], [2.301, 3.151, 21.569], [2.303, 4.829, 19.28], [0.002, -0.104, 23.87], [0.002, 1.542, 26.163], [2.313, 3.17, 26.153], [2.311, 4.81, 23.854], [0.004, -0.09, 28.471], [0.006, 1.537, 30.78], [2.317, 3.165, 30.753], [2.313, 4.804, 28.457], [0.006, -0.117, 33.074], [0.005, 1.549, 35.379], [2.306, 3.236, 35.437], [2.315, 4.785, 33.063], [-0.032, 6.478, 19.16], [-0.005, 8.038, 21.54], [2.299, 9.686, 21.512], [2.306, 11.42, 19.247], [-0.0, 6.436, 23.864], [0.002, 8.068, 26.166], [2.313, 9.697, 26.146], [2.309, 11.315, 23.828], [0.003, 6.433, 28.472], [0.005, 8.062, 30.781], [2.317, 9.693, 30.754], [2.313, 11.331, 28.452], [0.003, 6.405, 33.074], [0.004, 8.075, 35.375], [2.306, 9.76, 35.443], [2.315, 11.313, 33.068], [4.634, 0.03, 19.14], [4.614, 1.535, 21.546], [6.925, 3.158, 21.499], [6.905, 4.742, 19.125], [4.614, -0.099, 23.85], [4.619, 1.537, 26.156], [6.923, 3.178, 26.123], [6.923, 4.803, 23.804], [4.62, -0.088, 28.471], [4.622, 1.532, 30.788], [6.926, 3.168, 30.754], [6.927, 4.797, 28.444], [4.621, -0.108, 33.097], [4.622, 1.567, 35.403], [6.937, 3.242, 35.468], [6.927, 4.778, 33.077], [4.628, 6.474, 19.152], [4.614, 8.051, 21.516], [6.925, 9.675, 21.554], [6.913, 11.372, 19.275], [4.618, 6.443, 23.841], [4.619, 8.062, 26.158], [6.924, 9.697, 26.155], [6.922, 11.323, 23.847], [4.622, 6.435, 28.471], [4.621, 8.055, 30.788], [6.926, 9.691, 30.753], [6.926, 11.332, 28.457], [4.623, 6.413, 33.097], [4.622, 8.092, 35.397], [6.935, 9.761, 35.432], [6.926, 11.315, 33.062]]}, "run_times": ["r²SCAN+rVV10 relaxation of a strained layer in VASP, 2 runs (4 to 32 atoms): 97 to 1,674 s each on 16 vCPUs (AMD EPYC, Intel Xeon).", "r²SCAN and HSE06 levels of a strained layer in VASP, 2 runs (4 to 32 atoms): 180 to 2,848 s each on 16 vCPUs (AMD EPYC, Intel Xeon).", "r²SCAN levels of a strained layer, without and with spin–orbit coupling, in VASP, 2 runs (4 to 32 atoms): 103 to 1,599 s each on 16 vCPUs (AMD EPYC).", "r²SCAN relaxation of the superlattice in VASP (128 atoms): 5,323 s on 60 vCPUs (AMD EPYC)."]}